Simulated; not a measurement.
{"formula": "CoO", "space_group": "R-3m", "property": "sound speeds, the Debye temperature, and rough estimates of the thermal conductivity", "method": {"name": "Christoffel's equation for sound, starting from the crystal as relaxed in PBE", "program": "dft", "run_in": "PBE", "by_quantity": ["Debye temperature, longitudinal speed of sound, transverse speed of sound: PBE, from the elastic constants"], "in_general": "The elastic constants, from strained cells in the ground state's own method, give the speeds and the Debye temperature. Cahill's model gives the conductivity of a glass, and Slack's formula a rough one for the crystal, with no scattering calculated and the anharmonicity guessed from Poisson's ratio. In our test on 51 measured crystals, with r²SCAN's elastic constants, Slack's was typically off by a factor of 2.6, either way. The ground state's own program gives the stresses. Our own scripts fit the elastic constants to them, and apply the published formulas.", "caveats": ["The ground state's runs didn't search the filling of the open d or f shell, so a state of lower energy, perhaps with a gap, may have been missed."]}, "values": {"longitudinal_sound_speed_of_a_polycrystal_in_km/s": 6.54, "shear_sound_speed_of_a_polycrystal_in_km/s": 3.3, "Debye_mean_of_the_sound_speeds_in_km/s": 3.67, "highest_sound_speed_in_any_direction_in_km/s": 7.44, "lowest_sound_speed_in_any_direction_in_km/s": 2.93, "acoustic_impedance_of_a_polycrystal_in_MRayl": 44.1, "Debye_temperature_from_the_elastic_constants_in_K": 521, "least_lattice_thermal_conductivity_at_300_K_by_Cahill's_model_in_W/(m_K)": 1.34, "lattice_thermal_conductivity_at_300_K_by_Slack's_formula_in_W/(m_K)": null}, "structure": {"cell": {"a": 2.823, "c": 8.019}, "sites": [["Co", "3a", 0, 0, 0], ["O", "3b", 0, 0, 0.5]], "relaxed_in": "PBE", "starting_structure": "a measured one from the Crystallography Open Database"}, "notes_on_the_results": {"notes": ["Sound, from the elastic constants by the DFT code's PBE: in a polycrystal 6.54 km/s lengthwise and 3.30 in shear, from a bulk modulus of 190 GPa, a shear modulus of 73.6 GPa and a density of 6.74 g/cm³. Its acoustic impedance is 44.1 MRayl.", "The three waves' speeds in km/s are 6.09, 3.82 and 2.93 along a; 7.44, 3.61 and 3.61 along c. Over all directions they range from 2.93 to 7.44.", "Debye temperature: 521 K, from a mean speed of 3.67 km/s, which is over the single crystal's directions and weights the slowest waves most.", "Cahill's model gives 1.34 W/(m K) at 300 K for the conductivity that its lattice would have as a glass, which is roughly the least that it could have.", "In PBE it is a metal, whose electrons carry and scatter heat, so Slack's estimate is left out."]}, "run_times": {"this_calculation": ["PBE relaxation in a fixed cell for the elastic constants, 5 runs (4 atoms, 26×26×26 k-mesh, spin-polarised, 1 step): 64 s to 2.9 min each on 16 vCPUs (Intel Xeon), summing to 8.1 min."]}}